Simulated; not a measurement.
{"formula": "CrSi2", "space_group": "P6_222", "property": "point defect", "of": {"defect": "As on Si's site"}, "method": {"name": "HSE06 supercell at one k-point, with the atoms held where r²SCAN left them after a search in PBEsol, and corrected for its size", "program": "VASP 6.6.1, with our DFT code for the band gap and the permittivities, and pydefect 0.10.1 for the correction", "known_error": "Twenty donors' levels were 0.13 eV from measured ones on average, but the eight deeper than 0.1 eV were 0.3 off and the worst 1.2."}, "notes": ["Charges from +1 to −1 were calculated, in a supercell of 72 atoms whose images lie 9.9 Å apart. There, at one mean-value k-point, away from Γ, VASP relaxed seven defect structures with PBEsol, and then, with r²SCAN, the best at each charge that the defect held. A relaxation stops, often at its first step in the second functional, once it is predicted to gain under 4 meV more in the first or 8 meV in the second, and that gain is counted. One that runs out of steps may have up to 50 meV left. The size correction (after Kumagai and Oba) uses a static permittivity of 49 to 56 by axis.", "Only the nearest neighbours are listed, so longer bonds may be left out.", "The remaining notes are on the crystal's structure and ground state.", "A real form can lie above another if it is made at high pressure or temperature. DFT can also misrank two forms, as r²SCAN puts rutile above anatase, and hcp Co above bcc.", "r²SCAN puts the magnetic metals Cr, Fe and Co too low in energy beside many of their compounds, so one that has been made can seem unstable, most of all where that element is among its competing phases.", "In an intermetallic compound, boride, carbide or silicide of a transition metal, the gap in r²SCAN can be too wide as well as too narrow."], "caution": "The crystal's structure or ground state is in some doubt; see the notes after the results.", "structure": {"cell": {"a": 4.365, "c": 6.314}, "sites": [["Cr", "3c", 0.5, 0, 0], ["Si", "6i", 0.1662, 0.3324, 0]], "relaxed_in": "r²SCAN", "starting_structure": "a measured one from the Crystallography Open Database"}, "values": {"host_band_gap_eV": 1.38, "stable_charges": [1, 0], "transition_levels": [{"charges": "+1/0", "above_valence_band_eV": 0.91, "below_conduction_band_eV": 0.47}]}, "ground_state": {"method": "r²SCAN", "program": "our DFT code", "energy_above_hull_meV_per_atom": 21, "magnetic_order": "none"}, "notes_on_the_results": {"notes": ["VASP then ran HSE06 on two of the defect's structures and on the perfect cell, with the atoms held. Those are the states that were stable in r²SCAN or might become so, and the hybrid hasn't tested any other charge. The valence-band top is the perfect cell's highest level, moved by r²SCAN's step from its k-point to the true top, and the gap of 1.4 eV is HSE06's by our DFT code.", "As the Fermi level rises through the gap, the defect's charge goes from +1 to 0. (+1/0) lies 0.91 eV above the valence-band top and 0.47 eV below the conduction-band bottom. No negative state was found to be stable in the gap.", "Counting from the valence-band top, the study from r²SCAN's energies, in the same gap, has (+1/0) at 1.03 eV.", "At a charge of +1, it has 5 Cr at 2.45 to 2.53 Å and 5 Si at 2.50 to 2.59 Å, where Si had 5 Cr at 2.45 to 2.52 Å and 5 Si at 2.45 to 2.52 Å. At a charge of 0, with one unpaired electron and 56% of the atoms' spin on two Cr, it has 5 Cr at 2.47 to 2.55 Å and 6 Si at 2.51 to 3.01 Å, where Si had 5 Cr at 2.45 to 2.52 Å and 6 Si at 2.45 to 3.03 Å.", "The remaining notes are on the crystal's structure and ground state.", "The crystal lies 21 meV per atom above another structure of this formula, one from the Materials Project in space group I4/mmm."]}, "run_times": {"this_property": ["Our DFT code, r²SCAN single point (9 atoms, 108 k-points): 5 s on 4 vCPUs (AMD EPYC).", "Our DFT code, HSE06 single point with band energies (9 atoms, 180 k-points, bands at 2 k-points): 39 s on 16 vCPUs (AMD EPYC).", "Our DFT code, r²SCAN single point with band energies (9 atoms, 245 k-points, bands at 4 k-points): 5 s on 4 vCPUs (AMD EPYC).", "Our DFT code, r²SCAN DFPT Γ-point phonons, permittivity and Born charges with their ground state (9 atoms, 486 k-points, 486-point k-mesh for the density and further k-points of its own for the field's response): 30 s on 16 vCPUs (AMD EPYC).", "pydefect, finite-size charge corrections, 7 runs: 2 to 3 s each on 4 vCPUs (AMD EPYC), summing to 15 s.", "Its runs, timed or not, include those on the perfect crystal, and the semilocal search for the defect's structures."]}}